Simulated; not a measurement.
{"formula": "HgAsP", "space_group": "R3m", "property": "a calculation that gave no result", "of": {"calculation": "a switching path"}, "method": {"name": "a switching path, for the crystal as relaxed in r²SCAN+rVV10", "program": "The DFT code for the ground state"}, "notes": ["The remaining notes are on the crystal's structure and ground state.", "Without spin–orbit coupling, a narrow gap in r²SCAN+rVV10 of a compound of Sb, Te, Hg or Tl can be too wide as well as too narrow."], "structure": {"cell": {"a": 3.414, "c": 22.035}, "sites": [["Hg", "3a", 0, 0, 0], ["As", "3a", 0, 0, 0.4755], ["P", "3a", 0, 0, 0.2016]], "relaxed_in": "r²SCAN+rVV10", "starting_structure": "a calculated one from the Alexandria database"}, "ground_state": {"method": "r²SCAN+rVV10", "program": "dft", "energy_above_hull_meV_per_atom": 62, "magnetic_order": "none"}, "notes_on_the_results": {"notes": ["The polarisation would be the change from a reference, a non-polar structure halfway to the reversed crystal, and each one that DFT was given couldn't be relaxed, or changed too far as it relaxed. The search found only far references, which take a large shear, or a shift of over 1.2 Å for some atom or 0.56 Å as a root mean square. A real crystal may well not switch by so long a route."]}, "run_times": {"this_calculation": ["r²SCAN+rVV10 relaxation (3 atoms, 240 k-points, 19 steps): 28 s on 4 vCPUs (Intel Xeon).", "r²SCAN+rVV10 relaxation, 2 runs (3 atoms): 13 s (576 k-points, 8 steps) and 22 s (3,042 k-points, 6 steps) on 16 vCPUs (AMD EPYC).", "Together these used 11 vCPU-minutes."]}}